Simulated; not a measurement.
{"formula": "Ca2CrMoO6", "space_group": "P2_1/c", "property": "refractive index and optical absorption", "method": {"name": "r²SCAN+U by independent particles, moved to HSE06's gap, without excitons, local fields, phonons or spin–orbit coupling", "program": "dft", "known_error": "We have no test on magnets, and in our tests on 54 other crystals with direct gaps over 1.2 eV, it missed the refractive index measured below the gap by 3% on average."}, "notes": ["In a magnet one shift for all transitions is crude, and those within an ion's own shell, which colour many such crystals, are missing. Its magnetic order, with its orbitals, has less symmetry than the given structure, and so adds to any difference between polarisations. Domains, or warmth, would average that part out.", "The onsets share the error of HSE06's gap. In our tests on 44 magnetic insulators of 3d metals, HSE06 missed the measured gap, mostly an edge of absorption, by 0.7 eV on average, and was usually too wide.", "The remaining notes are on the crystal's structure and ground state.", "The gap in r²SCAN+U may be too narrow, but a U on Mo or W can also open a gap in a crystal that is really a metal.", "r²SCAN+U can choose the wrong magnetic order, or give one to a crystal that really has none."], "caution": "Some of these results are doubtful; see the notes after them.", "values": {"refractive_index_at_long_wavelengths": 2.4, "electronic_permittivity": 5.76, "refractive_index_at_589_nm": 2.37, "refractive_index_at_589_nm_by_polarisation": {"at 41° from c": 2.08, "at 43° from a": 2.39, "at 42° from b": 2.67}, "birefringence_at_long_wavelengths": 0.066, "birefringence_at_589_nm": 0.587, "abbe_number": null, "onset_of_direct_absorption_at_1_per_μm_eV": 1.76, "onset_above_band_gap_eV": 0.34, "onset_of_direct_absorption_at_10_per_μm_eV": 1.97, "direct_absorption_at_589_nm_per_μm": 9.3, "efficiency_of_an_ideal_solar_cell_0.5_μm_thick_by_direct_absorption_percent": 21.1}, "structure": {"cell": {"a": 5.351, "b": 5.484, "c": 9.395, "beta": 124.87}, "sites": [["Ca", "4e", 0.2421, 0.0469, 0.7502], ["Cr", "2a", 0, 0, 0], ["Mo", "2d", 0.5, 0, 0.5], ["O", "4e", 0.1727, 0.2024, 0.4605], ["O", "4e", 0.2473, 0.7047, 0.4531], ["O", "4e", 0.3311, 0.025, 0.249]], "relaxed_in": "r²SCAN+U (U = 1 eV on Cr and 2.7 eV on Mo)", "starting_structure": "a calculated one from the Alexandria database"}, "ground_state": {"method": "r²SCAN+U", "program": "dft", "energy_above_hull_meV_per_atom": 5, "magnetic_order": "antiferromagnetic"}, "notes_on_the_results": {"notes": ["Every transition is moved up by 0.43 eV, which makes the least direct gap 1.60 eV, as in HSE06. The band gap in HSE06 is 1.42 eV, and without phonons nothing is absorbed between the two.", "The transition across r²SCAN+U's least direct gap is forbidden or nearly so: its Kane energy 2|p|²/m is under 0.01 eV. The first transition at that point whose mean Kane energy is 1 eV or more lies 2.49 eV higher.", "The polarisations' onsets lie close together: their spread, from where one reaches 1 per μm to where all do, is 0.05 eV.", "Up to 9 eV, the mean ε₂, smoothed by 0.1 eV, has peaks of 2.0 at 2.0 eV, 3.0 at 2.8 eV, 2.3 at 3.4 eV and 5.7 at 4.5 eV.", "Light of 589 nm lies above the direct gap, so the index there is the real part of a complex one, which we haven't tested and which can change fast with the wavelength. The mean index doesn't rise from 656 nm to 486, where it is 2.80 and 2.66, so it has no Abbe number.", "Sunlight (AM1.5G) offers 32.0 mA/cm² above the band gap of 1.42 eV, of which a film 500 nm thick on a mirror, with no reflection at its front, absorbs 20.6 by direct transitions. With only the radiative loss of a perfect absorber with that gap, a film's efficiency would be 21.1%.", "HSE06 can hold up moments and open a false gap in a compound of a 4d or 5d metal that is really a metal, as many ruthenates and molybdates are.", "The remaining notes are on the crystal's structure and ground state.", "In its magnetic order, a distortion shifts atoms by up to 0.02 Å, which is averaged out in the structure that is given."]}, "run_times": {"this_property": ["HSE06 single point with band energies, 2 runs (40 atoms, 16 k-points, bands at 1 k-point, spin-polarised): 3.2 to 3.4 min each on 16 vCPUs (AMD EPYC).", "PBEsol+U single point, 2 runs (40 atoms, 8 k-points, spin-polarised): 18 to 33 s each on 4 vCPUs (AMD EPYC).", "PBEsol+U search for the lowest filling of the orbitals (40 atoms, 8 k-points, spin-polarised, light settings): 3.6 min on 4 vCPUs (AMD EPYC).", "r²SCAN+U single point with independent-particle optics (40 atoms, 96 k-points, 353 bands, k·p interpolation between the k-points, spin-polarised): 6.2 min on 16 vCPUs (AMD EPYC).", "r²SCAN+U single point with independent-particle optics (40 atoms, 96 k-points, 1 k-point for the optics, 129 empty bands, spin-polarised): 5.5 min on 16 vCPUs (AMD EPYC).", "Together these used 5.2 vCPU-hours."]}}